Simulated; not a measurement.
{"material": "amorphous SiO₂/largely crystalline HfO₂ with an oxide layer of 50% Nb and 50% P", "family": "dipole layers between amorphous silica and largely crystalline hafnia", "design": {"dopant": "P", "codopant": "Nb", "share": 50}, "added_cations_1e14_per_cm2": {"Nb": 3.63, "P": 3.63}, "method": "Learned potentials made this structure. NEP89 quenched the two films, and PET-MAD relaxed them, and then, with every mass set to 25 u, melted the middle of the stack at 5000 K, held it at 3200 K for 4.5 ps, cooled it to 1400 K in 9 ps and then to 100 K, and relaxed it. r²SCAN at 500 eV (PAW, Γ point, dipole correction) then relaxed it for up to 12 steps, towards 0.12 eV/Å. Atoms tagged 0 stayed where the potentials put them, and those tagged 2 moved as one body. The undoped stacks' and crystalline oxides' values were calculated beforehand in the DFT code, with the same PAW files. A threshold shift is the vacuum step of a blank, which is the same stack with a layer of HfO₂, less this stack's. In trials with P alone, no chain of bonds joined the silica to the hafnia in 3 of 16 cells. The shift of such a cell is that of two separate faces with the oxide between them, and not of a bonded gate stack.", "check_against_measurements": "This method missed its check: for six elements, differences between mean shifts were 0.32 V off, where 0.25 was allowed and predicting no change gives 0.44. That supports a large change's direction, and not its size. The other quantities are unchecked. No measured shift was compared for Nb. No measured shift was compared for P.", "limits": "There is no silicon channel, gate metal or fixed charge, and the layer was put at the interface by hand. The potentials have no explicit long-range electrostatics. PET-MAD's energies favour large dipoles more than r²SCAN's do, so it probably exaggerates differences between layers. The slab's free faces can set its gap. The melt's height is fixed by an assumed volume for each oxide, which the added thickness mostly repeats.", "note": "This is one small glass. Its step scatters from glass to glass by 0.6 to 1.2 V, depending on the layer, so only the mean of many is a prediction. A state's shares are as the DFT code divides it among the atoms, and another division would give other shares.", "zero_of_the_shifts": "The blank only adds HfO₂ to HfO₂, which should shift nothing, yet its vacuum step lies 0.26 ± 0.05 V from that of the stack with no layer, for an unknown cause. So the zero of these shifts is unsure by about that much, and those from the blank were mostly more negative than the measured ones.", "threshold_shift_of_all_cells_V": {"mean": -0.368, "standard_error": 0.099, "cells": 125, "mean_from_the_stack_with_no_layer": -0.098}, "r2SCAN": {"vacuum_step_hafnia_less_silica_eV": -2.683, "slab_gap_eV": 2.438, "highest_filled_state_shares": {"O": 0.94, "Si": 0.05, "Hf": 0.0, "P": 0.0, "Nb": 0.01}, "lowest_empty_state_shares": {"O": 0.32, "Si": 0.0, "Hf": 0.02, "P": 0.01, "Nb": 0.64}, "threshold_shift_V": 1.708, "largest_force_left_eV_per_angstrom": 0.401, "dopants": {"Nb": {"effective_coordination_number": 4.21, "oxygen_bond_angstrom": 1.876, "share_of_its_oxygens_on_Si": 0.12, "share_of_its_oxygens_on_Hf": 0.31}, "P": {"effective_coordination_number": 3.91, "oxygen_bond_angstrom": 1.538, "share_of_its_oxygens_on_Si": 0.06, "share_of_its_oxygens_on_Hf": 0.62}}, "Si_O_Si_bridges": 47, "oxygens_on_one_Si": 3, "O_O_bonds": 0}, "structure_from_the_learned_potentials": {"cell_angstrom": [10.5, 10.5, 30.0], "elements": "O O O O O O Si O Si Si Si O O O O O Si Si Si O O O O O O Si Si Si O O O Si O O O O Si O O O O Si O O O O Si Si O O Si Si O O Si O O O O O Si Si Si Si O O O Si O O O Si O O Hf O O Hf O Hf O O O Hf O Hf O O O O Hf O Hf Hf Hf Hf O O O O O O Hf O O O Hf O Hf O O O O Hf O O Hf Hf O O O Hf O O Hf O Hf O O O Hf Hf O O O Hf Hf O O O O Hf O O O O P O O O P Nb O O O O Nb O O Nb O O O O O O O O P O P Nb", "tags": "1011100110110100010100100110001000010111100100001000111100111110010101012111221222212211122121112112112221111211222212122112211221112212211122211111111111111111111111111111", "positions_angstrom": [[7.808, 2.654, 9.642], [5.072, 6.774, 6.37], [5.776, 5.949, 9.77], [8.068, 4.403, 11.605], [1.428, 8.353, 11.686], [7.881, 7.636, 6.033], [1.552, 8.604, 6.376], [5.972, 8.522, 10.67], [4.207, 5.633, 9.633], [4.148, 9.952, 6.208], [8.29, 0.122, 11.549], [3.456, 6.991, 10.151], [2.979, 3.093, 6.278], [3.658, 2.224, 12.266], [3.766, 5.393, 8.1], [9.77, 1.144, 8.465], [4.413, 2.364, 6.509], [5.72, 8.917, 12.304], [8.202, 1.289, 8.869], [3.863, 4.275, 10.463], [1.189, 4.68, 7.859], [5.832, 3.13, 6.201], [1.918, 0.337, 12.03], [2.469, 7.542, 7.24], [9.342, 5.638, 5.312], [2.05, 7.043, 10.97], [3.506, 0.665, 11.776], [9.357, 4.074, 5.759], [6.7, 7.83, 8.225], [0.802, 9.751, 7.239], [1.035, 6.565, 9.822], [0.252, 5.694, 8.72], [4.373, 0.968, 5.661], [9.897, 6.681, 7.72], [2.63, 5.498, 5.777], [8.054, 6.872, 10.387], [3.447, 0.871, 8.662], [8.226, 1.7, 11.996], [0.719, 9.866, 9.797], [5.947, 2.969, 11.497], [9.898, 6.15, 12.08], [7.42, 2.819, 6.481], [1.883, 1.278, 8.479], [4.508, 4.731, 12.924], [0.444, 3.66, 5.671], [4.423, 2.023, 8.097], [1.805, 4.212, 6.402], [0.62, 0.262, 8.478], [7.196, 9.777, 12.322], [3.784, 10.035, 7.801], [9.432, 7.019, 6.18], [6.34, 7.835, 6.647], [4.515, 10.066, 12.408], [9.704, 4.906, 9.67], [6.611, 7.356, 9.783], [9.199, 9.341, 19.158], [8.34, 2.939, 5.073], [7.462, 1.465, 7.414], [4.947, 7.387, 12.514], [3.792, 0.613, 10.19], [4.484, 3.548, 11.799], [8.899, 5.587, 10.898], [3.944, 6.252, 12.994], [3.541, 6.37, 6.825], [8.438, 3.956, 7.157], [7.968, 0.074, 9.921], [2.795, 9.296, 5.503], [7.522, 2.939, 11.213], [5.598, 9.187, 6.083], [9.804, 10.091, 11.931], [0.24, 7.899, 5.636], [0.815, 9.827, 11.4], [7.742, 3.098, 22.909], [4.794, 1.118, 17.81], [2.431, 6.741, 20.85], [3.334, 9.805, 19.386], [7.741, 10.099, 22.91], [3.903, 1.344, 23.406], [8.861, 8.171, 16.975], [1.238, 6.593, 24.501], [7.786, 1.346, 24.866], [10.27, 6.595, 23.108], [10.269, 3.095, 23.11], [10.109, 1.439, 19.237], [2.533, 4.844, 24.878], [1.238, 3.093, 24.502], [4.288, 8.499, 17.622], [1.304, 8.313, 20.76], [0.848, 1.522, 20.948], [7.785, 4.845, 24.864], [6.493, 3.092, 24.496], [3.817, 8.242, 21.342], [9.155, 4.844, 23.394], [2.317, 2.98, 20.794], [4.92, 6.651, 17.365], [7.858, 9.897, 20.706], [0.092, 1.344, 24.922], [8.952, 5.048, 21.199], [3.687, 4.615, 21.267], [5.346, 1.343, 24.927], [3.823, 6.428, 19.343], [2.481, 0.662, 16.725], [1.239, 10.092, 24.502], [0.091, 4.845, 24.924], [2.492, 6.597, 22.92], [0.632, 8.088, 18.04], [10.123, 4.992, 19.474], [9.029, 3.33, 19.401], [7.659, 3.225, 20.828], [10.268, 10.093, 23.111], [8.215, 1.025, 18.699], [6.081, 2.768, 19.8], [5.016, 10.093, 23.114], [6.492, 6.592, 24.495], [2.533, 1.347, 24.879], [5.345, 8.342, 24.927], [7.578, 6.763, 20.758], [9.156, 1.344, 23.394], [3.416, 1.37, 21.265], [2.49, 3.098, 22.919], [7.743, 6.597, 22.909], [4.982, 4.478, 19.71], [8.901, 8.282, 21.352], [2.533, 8.346, 24.876], [3.905, 8.343, 23.405], [1.05, 0.088, 18.894], [2.293, 9.394, 17.652], [5.345, 4.843, 24.927], [7.785, 8.345, 24.864], [6.118, 8.777, 14.087], [4.958, 8.538, 19.695], [2.015, 10.231, 20.815], [0.091, 8.342, 24.924], [5.016, 3.093, 23.114], [10.392, 4.715, 17.411], [6.492, 10.092, 24.496], [9.156, 8.343, 23.394], [1.243, 5.069, 20.565], [6.29, 10.079, 19.306], [6.45, 8.413, 21.119], [5.017, 6.592, 23.113], [3.903, 4.843, 23.406], [2.49, 10.1, 22.92], [0.954, 3.112, 18.914], [9.198, 6.825, 19.112], [2.234, 8.391, 15.81], [9.619, 8.157, 18.269], [6.338, 4.594, 15.258], [2.957, 6.183, 16.784], [8.796, 7.823, 14.323], [5.857, 3.711, 16.305], [7.33, 8.464, 15.378], [3.622, 6.679, 14.556], [5.422, 4.565, 17.621], [2.458, 6.17, 12.294], [1.838, 3.35, 16.541], [3.384, 2.178, 17.274], [6.234, 6.935, 19.021], [7.043, 10.159, 16.367], [9.939, 6.343, 13.962], [3.443, 3.133, 19.012], [4.483, 2.992, 15.942], [6.483, 5.007, 20.93], [6.418, 7.122, 16.189], [8.666, 1.29, 21.17], [10.181, 2.115, 17.163], [9.164, 4.976, 14.571], [1.161, 6.312, 14.954], [0.554, 3.34, 17.342], [6.782, 2.584, 16.822], [2.443, 6.908, 15.539], [6.681, 0.816, 17.742]]}, "structure_after_r2SCAN": {"cell_angstrom": [10.5, 10.5, 30.0], "elements": "O O O O O O Si O Si Si Si O O O O O Si Si Si O O O O O O Si Si Si O O O Si O O O O Si O O O O Si O O O O Si Si O O Si Si O O Si O O O O O Si Si Si Si O O O Si O O O Si O O Hf O O Hf O Hf O O O Hf O Hf O O O O Hf O Hf Hf Hf Hf O O O O O O Hf O O O Hf O Hf O O O O Hf O O Hf Hf O O O Hf O O Hf O Hf O O O Hf Hf O O O Hf Hf O O O O Hf O O O O P O O O P Nb O O O O Nb O O Nb O O O O O O O O P O P Nb", "tags": "1011100110110100010100100110001000010111100100001000111100111110010101012111221222212211122121112112112221111211222212122112211221112212211122211111111111111111111111111111", "positions_angstrom": [[7.775, 2.639, 9.644], [5.072, 6.774, 6.37], [5.781, 5.892, 9.742], [7.988, 4.384, 11.558], [1.422, 8.332, 11.678], [7.881, 7.636, 6.033], [1.552, 8.604, 6.376], [5.936, 8.368, 10.751], [4.204, 5.598, 9.636], [4.148, 9.952, 6.208], [8.244, 0.09, 11.557], [3.457, 6.947, 10.178], [2.979, 3.093, 6.278], [3.617, 2.188, 12.279], [3.766, 5.393, 8.1], [9.77, 1.144, 8.465], [4.413, 2.364, 6.509], [5.666, 8.851, 12.34], [8.202, 1.289, 8.869], [3.857, 4.241, 10.469], [1.189, 4.68, 7.859], [5.832, 3.13, 6.201], [1.886, 0.308, 12.03], [2.469, 7.542, 7.24], [9.342, 5.638, 5.312], [2.031, 7.021, 10.962], [3.476, 0.628, 11.782], [9.357, 4.074, 5.759], [6.7, 7.83, 8.225], [0.802, 9.751, 7.239], [1.017, 6.59, 9.805], [0.252, 5.694, 8.72], [4.373, 0.968, 5.661], [9.897, 6.681, 7.72], [2.63, 5.498, 5.777], [8.064, 6.842, 10.353], [3.447, 0.871, 8.662], [8.196, 1.675, 12.001], [0.702, 9.867, 9.798], [5.906, 2.918, 11.535], [9.787, 6.064, 12.162], [7.42, 2.819, 6.481], [1.883, 1.278, 8.479], [4.45, 4.698, 12.95], [0.444, 3.66, 5.671], [4.423, 2.023, 8.097], [1.805, 4.212, 6.402], [0.62, 0.262, 8.478], [7.115, 9.773, 12.326], [3.784, 10.035, 7.801], [9.432, 7.019, 6.18], [6.34, 7.835, 6.647], [4.483, 10.031, 12.446], [9.734, 4.883, 9.692], [6.608, 7.299, 9.768], [8.561, 8.45, 19.57], [8.34, 2.939, 5.073], [7.462, 1.465, 7.414], [4.729, 7.402, 12.654], [3.784, 0.589, 10.198], [4.444, 3.513, 11.816], [8.873, 5.547, 10.887], [3.783, 6.185, 13.041], [3.541, 6.37, 6.825], [8.438, 3.956, 7.157], [7.949, 0.066, 9.922], [2.795, 9.296, 5.503], [7.472, 2.901, 11.212], [5.598, 9.187, 6.083], [9.76, 10.04, 11.929], [0.24, 7.899, 5.636], [0.781, 9.795, 11.398], [6.975, 2.154, 23.322], [4.166, 0.179, 18.118], [1.693, 5.816, 21.283], [2.705, 8.821, 19.694], [6.974, 9.155, 23.323], [3.136, 0.4, 23.82], [8.152, 7.268, 17.412], [0.47, 5.649, 24.915], [7.018, 0.402, 25.28], [9.502, 5.651, 23.521], [9.502, 2.151, 23.523], [9.452, 0.43, 19.667], [1.765, 3.9, 25.291], [0.471, 2.149, 24.915], [3.669, 7.396, 17.954], [0.553, 7.37, 21.13], [0.162, 0.517, 21.363], [7.018, 3.901, 25.278], [5.725, 2.148, 24.909], [3.038, 7.407, 21.735], [8.388, 3.9, 23.807], [1.609, 1.992, 21.2], [4.689, 5.747, 17.403], [7.117, 8.969, 21.064], [-0.676, 0.399, 25.335], [8.226, 4.116, 21.597], [2.934, 3.632, 21.699], [4.578, 0.398, 25.34], [3.151, 5.524, 19.894], [1.84, -0.249, 17.116], [0.471, 9.148, 24.915], [-0.676, 3.901, 25.337], [1.724, 5.653, 23.333], [-0.028, 7.176, 18.398], [9.415, 4.035, 19.884], [8.357, 2.359, 19.854], [6.937, 2.273, 21.227], [9.501, 9.149, 23.524], [7.486, 0.128, 19.254], [5.36, 1.867, 20.204], [4.249, 9.149, 23.528], [5.725, 5.648, 24.908], [1.765, 0.403, 25.292], [4.578, 7.398, 25.34], [6.891, 5.823, 21.131], [8.388, 0.4, 23.808], [2.73, 0.412, 21.672], [1.723, 2.154, 23.332], [6.976, 5.653, 23.322], [4.229, 3.614, 20.152], [8.15, 7.362, 21.751], [1.766, 7.402, 25.289], [3.137, 7.399, 23.818], [0.434, -0.87, 19.284], [1.668, 8.438, 17.991], [4.578, 3.899, 25.34], [7.017, 7.401, 25.277], [6.236, 8.539, 14.096], [4.234, 7.471, 19.996], [1.402, 9.215, 21.183], [-0.676, 7.398, 25.337], [4.249, 2.149, 23.528], [9.682, 3.732, 17.82], [5.725, 9.148, 24.91], [8.389, 7.399, 23.807], [0.521, 4.145, 20.972], [5.615, 9.065, 19.574], [5.713, 7.428, 21.432], [4.249, 5.648, 23.526], [3.136, 3.899, 23.819], [1.723, 9.155, 23.333], [0.25, 2.164, 19.361], [8.561, 5.914, 19.516], [1.638, 7.472, 16.174], [8.964, 7.248, 18.672], [5.591, 4.043, 16.013], [2.798, 5.258, 16.636], [8.646, 7.232, 14.747], [5.148, 2.891, 16.843], [7.05, 7.913, 15.568], [3.293, 6.474, 14.601], [4.623, 3.667, 18.13], [2.349, 6.076, 12.254], [1.161, 2.411, 16.997], [2.738, 1.265, 17.647], [5.65, 5.955, 19.26], [6.638, 9.469, 16.727], [9.723, 5.824, 14.029], [2.744, 2.135, 19.409], [3.864, 2.146, 16.324], [5.757, 4.102, 21.326], [5.802, 6.686, 16.098], [7.938, 0.341, 21.638], [9.519, 1.129, 17.605], [8.858, 4.405, 14.317], [0.983, 5.465, 14.894], [-0.129, 2.37, 17.785], [6.142, 1.808, 17.269], [2.16, 6.162, 15.59], [6.045, -0.066, 18.155]]}, "run_times": ["melt and quench of 2 cells with the learned potential PET-MAD, 64 runs (172 atoms): 2,159 to 6,848 s each on 4 vCPUs (AMD EPYC, Intel Xeon).", "r²SCAN relaxation, 127 runs (172 atoms): 137 to 785 s each on 16 vCPUs (AMD EPYC, Intel Xeon).", "HSE06 single point, 4 runs (172 atoms): 536 to 922 s each on 16 vCPUs (AMD EPYC, Intel Xeon)."]}